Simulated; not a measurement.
{"formula": "CuFeO2", "space_group": "R-3m", "property": "relaxed structure and ground state", "method": {"name": "RPBE", "program": "dft", "in_general": "The crystal is relaxed with density functional theory in a plane-wave PAW code, using RPBE, a GGA functional, with spin. DFT starts from a learned potential's guess (PET-MAD or PET-OMat) where that lies near the starting structure, and from the starting structure too where the guess goes far. A few collinear magnetic orders are tried wherever a moment survives, and the relaxation keeps the starting symmetry unless such an order lowers it. All this is at 0 K, for perfectly ordered crystals, without zero-point energy, spin–orbit coupling, a Hubbard U or long-range dispersion forces."}, "caution": "Some of these results are doubtful; see the notes after them.", "structure": {"cell": {"a": 3.104, "c": 17.32}, "sites": [["Cu", "3a", 0, 0, 0], ["Fe", "3b", 0, 0, 0.5], ["O", "6c", 0, 0, 0.107]], "relaxed_in": "RPBE", "starting_structure": "a measured one from the Crystallography Open Database", "before_relaxation": {"space_group": "R-3m", "cell": {"a": 3.035, "c": 17.166}, "sites": [["Cu", "3a", 0, 0, 0], ["Fe", "3b", 0, 0, 0.5], ["O", "6c", 0, 0, 0.104]]}}, "values": {"volume_Å3_per_atom": 12.04, "density_g_per_cm3": 5.22, "formation_energy_eV_per_atom": -0.821, "band_gap_eV": 0.31, "least_direct_gap_eV": 0.39, "magnetic_order": "antiferromagnetic", "net_spin_moment_μB_per_formula_unit": 0.0, "largest_atomic_spin_moment_μB": 3.68}, "measured": ["Measured at an unlisted temperature: a = 3.035 Å and c = 17.166 Å (Solid State Sciences 5, 1239, 2003; COD 1533117). The relaxed volume is 5.5% larger. In the measured cell, the relaxed fractional coordinates put every atom within 0.06 Å of its measured place."], "notes_on_the_results": {"notes": ["Relaxed CuFeO₂: space group R-3m, 4 atoms in the primitive cell, 12.04 Å³ per atom, 5.22 g/cm³", "Neighbours: Cu has 2 O at 1.85 Å (180° apart). Fe has 6 O at 2.07 Å [FeO₆ octahedron, angles 83 to 97°]. O has 1 Cu at 1.85 Å and 3 Fe at 2.07 Å. The shortest Cu–Cu distance is 3.10 Å, Fe–Fe 3.10 Å and Cu–Fe 3.40 Å.", "Formation energy: −0.821 eV per atom, from fcc Cu (space group Fm-3m), ferromagnetic bcc Fe (space group Im-3m) and O₂ molecules.", "Magnetism: antiferromagnetic, with no net moment. Spins are opposed in 2/3 of the Fe–Fe pairs at 3.10 Å. The moments within atomic spheres, whose radii are about 0.4 of each atom's shortest bond and so grow with it, are Fe ±3.68, O ±0.08 μB.", "This is the lowest state found from 13 collinear starts. On the structure relaxed from parallel spins, rougher runs with fewer k-points give the states these energies in meV per Fe, by the share of Fe–Fe pairs that are opposed: this order (2/3 at 3.10 Å, 1/3 at 5.37 Å and 2/3 at 6.09 Å), −95; 2/3 at 3.10 Å, 1/3 at 5.37 Å and half at 6.09 Å, −93; 2/3 at 3.10 Å, 1/3 at 5.37 Å and 1/3 at 6.09 Å, −92; 2/3 at 3.10 Å, 2/3 at 5.37 Å and 2/3 at 6.09 Å, −89; parallel, 0. With each relaxed and with the full k-points, this state lies 105 meV per Fe below parallel spins. The list leaves out further states, from −84 up. In the list, the states at −89 and 0 are metals.", "By our own fit to the orders' energies, the Fe–Fe pairs at 3.10 Å favour opposed spins, yet this order has 1/3 of them parallel. So a non-collinear order, which this search leaves out, is likely to be lower.", "This order strains the crystal by up to 0.7% and shifts atoms by up to 0.01 Å, which is averaged out in the structure above.", "Band gap (RPBE): 0.31 eV, indirect. The least direct gap is 0.39 eV. That is in the zone of the magnetic cell, which is 4 times as large as the crystal's primitive cell and folds its bands."]}, "run_times": {"this_calculation": ["RPBE single point, 15 runs: from 2 s (4 atoms, 256 k-points, spin-polarised) to 66 s (16 atoms, 128 k-points, spin-polarised, light settings) on 4 vCPUs, summing to 4.4 min.", "RPBE single point, 5 runs (spin-polarised): from 9 s (16 atoms, 400 k-points, light settings) to 48 s (16 atoms, 1,568 k-points) on 16 vCPUs (AMD EPYC), summing to 2.8 min.", "RPBE relaxation, 3 runs (4 atoms): from 20 s (864 k-points, 10 steps) to 35 s (864 k-points, spin-polarised, 8 steps) on 4 vCPUs, summing to 78 s.", "RPBE relaxation, 5 runs (spin-polarised): from 7 s (8 atoms, 432 k-points, 2 steps) to 44 s (8 atoms, 384 k-points, 7 steps) on 16 vCPUs, summing to 2.3 min.", "RPBE single point with band energies, 3 runs (16 atoms, 1,568 k-points, spin-polarised): from 43 s (bands at 30 k-points) to 55 s (bands at 181 k-points) on 16 vCPUs (AMD EPYC), summing to 2.5 min.", "Together these used 2.4 vCPU-hours."]}}